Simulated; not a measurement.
{"series": "One layer on α-In₂Se₃-type Ga₂Te₃ (fourfold side down), parallel, on a common lattice", "what_changes": "the upper layer", "about": "These values are gathered from the members' own records, and the series may have further members that aren't given here. A pair of members is compared in the methods that have both. The methods disagree on it if two put it in opposite orders, each by more than any stated margin, and it's otherwise too close to tell if one is within that margin. Signs are counted likewise. A percentage is null where the mean size is within the margin. Agreement between methods doesn't show that they're right.", "quantities": [{"quantity": "the binding energy, in meV/Å²"}, {"quantity": "the spacing in the lower hollow, in Å", "methods_and_checks": ["Plane-wave PAW DFT in VASP, for free-standing layers with static nuclei, each in its method's own structure. Any values in HSE06 or the RPA are instead single points on the r²SCAN+rVV10 structures. Each layer's type of structure is assumed, and it may never have been made in that form. r²SCAN+rVV10's steps are 10% off measured ones in bilayers and 20% in thicker stacks, for BN and dichalcogenides. It puts MoS₂'s above those of WS₂, MoSe₂ and WSe₂, where the one study of all four puts it lowest. Barriers, binding energies and gaps weren't checked against measurements, and the one wall's width that was is 51% too large. "], "members": [{"member": "α-In₂Se₃-type Ga₂Te₃ (fourfold side down)", "note": "In r²SCAN+rVV10, rev-vdW-DF2, rev-vdW-DF2 with spin–orbit coupling, optB86b-vdW and LDA a gap is under 0.15 eV, or closed. So small a gap is rough, since the k-mesh and the smearing can move it by a few hundredths of an eV or more. In r²SCAN+rVV10, rev-vdW-DF2, optB86b-vdW and LDA at least one stacking is a semimetal, so the barriers, and any energies from the usual k-points, are rough. Its own record lists a doubt.", "r²SCAN+rVV10": 3.414, "LDA": 3.016}, {"member": "α-In₂Se₃-type Ga₂Te₃ (fourfold side up)", "note": "In rev-vdW-DF2, rev-vdW-DF2 with spin–orbit coupling, optB86b-vdW and LDA a gap is under 0.15 eV, or closed. So small a gap is rough, since the k-mesh and the smearing can move it by a few hundredths of an eV or more. In rev-vdW-DF2, optB86b-vdW and LDA at least one stacking is a semimetal, so the barriers, and any energies from the usual k-points, are rough. Its HSE06 values are at 480 eV and 9×9 k-points, which is finer than in most cases. Its own record lists a doubt.", "r²SCAN+rVV10": 3.296, "LDA": 2.807}], "agreement": {"margin": 0.005, "all methods": {"on_each_member's_sign": {"agree": 2, "disagree": 0}, "on_each_pair's_order": {"agree": 1, "disagree": 0}}, "LDA against r²SCAN+rVV10": {"on_each_member's_sign": {"agree": 2, "disagree": 0}, "on_each_pair's_order": {"agree": 1, "disagree": 0}, "mean_difference": -0.444, "mean_absolute_difference_as_percent_of_the_mean_size": 13.2, "mean_absolute_difference_in_changes_between_members_as_percent_of_their_mean_size": 77.1}}}, {"quantity": "the gap in the hollow that is lower in r²SCAN+rVV10, in eV", "methods_and_checks": ["Plane-wave PAW DFT in VASP, for free-standing layers with static nuclei, each in its method's own structure. Any values in HSE06 or the RPA are instead single points on the r²SCAN+rVV10 structures. Each layer's type of structure is assumed, and it may never have been made in that form. r²SCAN+rVV10's steps are 10% off measured ones in bilayers and 20% in thicker stacks, for BN and dichalcogenides. It puts MoS₂'s above those of WS₂, MoSe₂ and WSe₂, where the one study of all four puts it lowest. Barriers, binding energies and gaps weren't checked against measurements, and the one wall's width that was is 51% too large. "], "members": [{"member": "α-In₂Se₃-type Ga₂Te₃ (fourfold side down)", "note": "In r²SCAN+rVV10, rev-vdW-DF2, rev-vdW-DF2 with spin–orbit coupling, optB86b-vdW and LDA a gap is under 0.15 eV, or closed. So small a gap is rough, since the k-mesh and the smearing can move it by a few hundredths of an eV or more. In r²SCAN+rVV10, rev-vdW-DF2, optB86b-vdW and LDA at least one stacking is a semimetal, so the barriers, and any energies from the usual k-points, are rough. Its own record lists a doubt.", "r²SCAN+rVV10": -0.063, "LDA": -0.187}, {"member": "α-In₂Se₃-type Ga₂Te₃ (fourfold side up)", "note": "In rev-vdW-DF2, rev-vdW-DF2 with spin–orbit coupling, optB86b-vdW and LDA a gap is under 0.15 eV, or closed. So small a gap is rough, since the k-mesh and the smearing can move it by a few hundredths of an eV or more. In rev-vdW-DF2, optB86b-vdW and LDA at least one stacking is a semimetal, so the barriers, and any energies from the usual k-points, are rough. Its HSE06 values are at 480 eV and 9×9 k-points, which is finer than in most cases. Its own record lists a doubt.", "r²SCAN+rVV10": 0.284, "LDA": -0.129, "HSE06": 0.607}]}]}